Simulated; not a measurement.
{"formula": "Ba4BiAsI2", "space_group": "P2/m", "property": "refractive index and optical absorption", "method": {"name": "r²SCAN with spin–orbit coupling, by independent particles, with the shift that would give HSE06's gap without the coupling, and without excitons, local fields or phonons", "program": "dft", "known_error": "In our tests it missed 15 measured gaps of compounds of Tl, Pb or Bi by 0.4 eV on average, mostly too low, and eight refractive indices were 4% too high."}, "notes": ["Each transition is smeared by 0.1 eV, which limits how well an onset is placed.", "The remaining notes are on the crystal's structure and ground state.", "The ground state's two gaps alone don't show whether spin–orbit coupling has inverted the bands.", "Without spin–orbit coupling, the gap in r²SCAN+rVV10 of a compound of Pb, Bi or Po can be far wider than the real one, as it is in PbTe and Bi₂Te₃.", "With spin–orbit coupling a gap in r²SCAN+rVV10 is usually too narrow, unless the bands are inverted, so it needn't be nearer the real one than the gap without."], "values": {"refractive_index_at_long_wavelengths": 2.54, "electronic_permittivity": 6.44, "refractive_index_at_589_nm": 2.8, "refractive_index_at_589_nm_by_polarisation": {"along b": 2.73, "at 13° from c": 2.81, "at 32° from a": 2.88}, "birefringence_at_long_wavelengths": 0.044, "birefringence_at_589_nm": 0.15, "abbe_number": null, "onset_of_direct_absorption_at_1_per_μm_eV": 1.18, "onset_above_band_gap_eV": 0.17, "onset_of_direct_absorption_at_10_per_μm_eV": 2.06, "direct_absorption_at_589_nm_per_μm": 11, "efficiency_of_an_ideal_solar_cell_0.5_μm_thick_by_direct_absorption_percent": 27.6}, "structure": {"cell": {"a": 8.599, "b": 4.952, "c": 8.703, "beta": 109.23}, "sites": [["Ba", "2m", 0.2737, 0, 0.7894], ["Ba", "2n", 0.251, 0.5, 0.2159], ["Bi", "1a", 0, 0, 0], ["As", "1e", 0.5, 0.5, 0], ["I", "1f", 0, 0.5, 0.5], ["I", "1g", 0.5, 0, 0.5]], "relaxed_in": "r²SCAN+rVV10", "starting_structure": "a calculated one from the Alexandria database"}, "ground_state": {"method": "r²SCAN+rVV10", "program": "dft", "energy_above_hull_meV_per_atom": 11, "magnetic_order": "none"}, "notes_on_the_results": {"notes": ["Every transition is moved up by 0.28 eV, which without the coupling would make the least direct gap 1.31 eV, as in HSE06. The coupling narrows r²SCAN's least direct gap by 0.30 eV, to 0.73 eV, which the shift makes 1.01 eV. It narrows r²SCAN's band gap by 0.30 eV, and the same change turns the 1.31 eV in HSE06 into 1.01 eV.", "Some polarisation reaches 1 per μm at 1.09 eV, and at 1.30 eV all of them do, a spread of 0.20 eV. The first polarisation lies along b and the last at 33° from a, 90° apart.", "Up to 8 eV, the mean ε₂, smoothed by 0.1 eV, has a peak of 6.1 at 5.4 eV.", "Light of 589 nm lies above the direct gap, so the index there is the real part of a complex one, which we haven't tested and which can change fast with the wavelength. The mean index doesn't rise from 656 nm to 486, where it is 2.79 and 2.73, so it has no Abbe number.", "Sunlight (AM1.5G) offers 47.8 mA/cm² above the band gap of 1.01 eV, of which a film 500 nm thick on a mirror, with no reflection at its front, absorbs 41.9. With only the radiative loss of a perfect absorber with that gap, a film's efficiency would be 27.6%.", "Without the coupling, by the same functional and shift, absorption would reach 1 per μm at 1.49 eV, which is 0.18 eV above its band gap of 1.31 eV; the spread between polarisations would be 0.27 eV; at 589 nm the absorption would be 8.5 per μm and the index 2.83; a film's efficiency would be 28.5%."]}, "run_times": {"this_property": ["r²SCAN single point, 2 runs (8 atoms): 13 s (32 k-points) and 37 s (120 k-points) on 4 vCPUs (Intel Xeon).", "r²SCAN single point with band energies, 2 runs (8 atoms, 32 k-points): 18 s (bands at 10 k-points) and 27 s (bands at 68 k-points) on 4 vCPUs (Intel Xeon).", "HSE06 single point with band energies (8 atoms, 48 k-points, bands at 5 k-points): 35 s on 16 vCPUs (Intel Xeon).", "r²SCAN+SOC single point with band energies (8 atoms, 32 k-points, with a search for the band edges over many further k-points): 12 s on 16 vCPUs (AMD EPYC).", "r²SCAN+SOC single point with independent-particle optics (8 atoms, 120 k-points, 960-point k-mesh for the optics, 260 bands): 15 min on 16 vCPUs (Intel Xeon).", "r²SCAN single point with independent-particle optics (8 atoms, 120 k-points, 960-point k-mesh for the optics, 130 bands): 1.8 min on 16 vCPUs (Intel Xeon).", "r²SCAN single point with independent-particle optics (8 atoms, 54 k-points, 130 bands, k·p interpolation between the k-points): 1.9 min on 4 vCPUs (Intel Xeon).", "Together these used 5.0 vCPU-hours."]}}